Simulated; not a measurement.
{"formula": "PtSbP", "space_group": "P2_13", "property": "Mössbauer parameters", "of": {"nucleus": "121Sb"}, "method": {"name": "r²SCAN", "program": "dft", "known_error": "In our tests its isomer shifts missed 16 measured ones by 0.5 mm/s on average, and its quadrupole couplings missed 83 measured ones of various elements, three of them Sb's, by 10% in the median."}, "notes": ["The parameters are for atoms at rest. Velocities are for the γ ray of 37.13 keV. The coupling is eQVzz, for the ground level's tabulated quadrupole moment Q of −543 mb (Stone, IAEA, INDC(NDS)-0833, 2021).", "The isomer shift is against InSb, from the density at the nucleus by a straight line that is fitted to the measured shifts of 16 sites. In our tests that line put InSb itself at +0.47 mm/s, and not at zero. How well it ranks similar crystals hasn't been tested.", "Spin–orbit coupling is left out, which can move the gradients at and beside Pt and Sb. In our tests it moved some heavy elements' by next to nothing, and Bi's in Bi₂Se₃ by over half."], "caution": "The crystal's structure or ground state is in some doubt; see the notes after the results.", "values": {"sites": {"Sb": {"isomer_shift_mm_per_s": -0.18, "quadrupole_coupling_mm_per_s": -4.77, "Vzz_1e21_V_per_m2": 10.9, "asymmetry": 0, "Vzz_axis": "along ⟨111⟩ (towards a neighbouring P)"}}}, "structure": {"cell": {"a": 6.119}, "sites": [["Pt", "4a", 0.0178, 0.0178, 0.0178], ["Sb", "4a", 0.3817, 0.3817, 0.3817], ["P", "4a", 0.6184, 0.6184, 0.6184]], "relaxed_in": "r²SCAN", "starting_structure": "a calculated one from the Alexandria database"}, "ground_state": {"method": "r²SCAN", "program": "dft", "energy_above_hull_meV_per_atom": 83, "magnetic_order": "none"}, "notes_on_the_results": {"notes": ["By Löwdin's projections, Sb's valence shell holds 1.67 s and 3.15 p electrons, of which the p orbital along the axis of Vzz holds 0.90 electrons, and the two across it 1.13 each on average. These counts move charge from anions to cations, so they compare only between sites with like neighbours, and to about 0.03 electron. In our tests such counts followed large changes of a gradient, but not always those of about 10%. In a few test crystals an s electron was worth about −19 mm/s of shift, and a p electron +1.", "The remaining notes are on the crystal's structure and ground state.", "Without spin–orbit coupling, a narrow gap in r²SCAN of a compound of Sb, Te, Hg or Tl can be too wide as well as too narrow."]}, "run_times": {"this_property": ["r²SCAN single point with electric field gradients (12 atoms, 250 k-points): 9 s on 4 vCPUs (Intel Xeon).", "r²SCAN single point (12 atoms, 250 k-points): 29 s on 4 vCPUs (Intel Xeon).", "Together these used 2.5 vCPU-minutes."]}}